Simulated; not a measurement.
{"formula": "Mg6In5Sb", "space_group": "P2/m", "property": "relaxed structure and formation energy", "method": {"name": "r²SCAN", "program": "dft", "known_error": "On alloys and other crystals with few anions or none in our tests, it missed measured formation enthalpies by 0.05 eV per atom and volumes by 1.5% on average. Its competing phases and elements may have used any of our builds. Put on one zero, their energies agreed within 0.13 meV per atom in nine of ten, but about one magnetic run in fifty ended in another state."}, "notes": ["A learned potential took the relaxation's first steps, and DFT finished it. No distortion of lower symmetry was looked for, except any that an order of spins or orbitals brings, so the crystal may be unstable against one.", "The values with spin–orbit coupling rest on a further run, with no atom moved. All the others leave it out.", "The hull is built from a list of measured and predicted phases of these elements, in the same method. Most of those were relaxed by a learned potential and then loosely by DFT, which in a few left the potential's cell as it was.", "The states at the Fermi level are averaged over about 0.1 eV.", "A label such as Mg1 counts that element's sites, in the structure's order.", "The formation energy is relative to hcp Mg, tetragonal In and rhombohedral Sb.", "Our list of phases has no other structure of this formula, so none was compared."], "structure": {"cell": {"a": 5.422, "b": 6.528, "c": 7.807, "beta": 93.47}, "sites": [["Mg", "2i", 0, 0.2493, 0], ["Mg", "4o", 0.3366, 0.2493, 0.6653], ["In", "1d", 0.5, 0, 0], ["In", "2m", 0.1649, 0, 0.3319], ["In", "2n", 0.1592, 0.5, 0.3368], ["Sb", "1e", 0.5, 0.5, 0]], "relaxed_in": "r²SCAN", "before_relaxation": {"source": "a calculated one from the Alexandria database", "space_group": "P2/m", "cell": {"a": 5.445, "b": 6.64, "c": 7.903, "beta": 95.05}, "sites": [["Mg", "2i", 0, 0.2518, 0], ["Mg", "4o", 0.3373, 0.2507, 0.6678], ["In", "1d", 0.5, 0, 0], ["In", "2m", 0.1674, 0, 0.3285], ["In", "2n", 0.1629, 0.5, 0.3347], ["Sb", "1e", 0.5, 0.5, 0]]}}, "values": {"formation_energy_eV_per_atom": -0.134, "energy_above_hull_meV_per_atom": 77, "cohesive_energy_eV_per_atom": 2.2, "band_gap_eV": 0.0, "states_at_fermi_level_per_eV_per_atom": 0.38, "unenhanced_sommerfeld_coefficient_mJ_per_K2_per_mol_of_atoms": 0.89, "density_g_per_cm3": 5.07, "volume_Å3_per_atom": 22.98, "magnetic_order": "none", "formation_energy_with_spin_orbit_eV_per_atom": -0.136, "band_gap_with_spin_orbit_eV": 0.0, "states_at_fermi_level_with_spin_orbit_per_eV_per_atom": 0.38, "dimensions_of_bonding": 3, "is_polar": false, "nearest_neighbours_Å": {"Mg–In": 3.14, "Mg–Sb": 3.16}, "neighbours": {"Mg1": "6 In (2 at 3.14, 2 at 3.16 and 2 at 3.17 Å), 2 Sb at 3.17 Å and 4 Mg (1 at 3.25, 1 at 3.27 and 2 at 3.28 Å) [cuboctahedron]", "Mg2": "7 In at 3.14 to 3.19 Å, 1 Sb at 3.16 Å and 4 Mg at 3.22 to 3.28 Å [cuboctahedron]", "In1": "8 Mg at 3.16 Å, 2 In at 3.25 Å and 2 Sb at 3.26 Å [cuboctahedron]", "In2": "8 Mg at 3.14 to 3.17 Å and 4 In (1 at 3.25 and 3 at 3.26 Å) [cuboctahedron]", "In3": "8 Mg at 3.14 to 3.19 Å, 3 In (1 at 3.16 and 2 at 3.26 Å) and 1 Sb at 3.30 Å [cuboctahedron]", "Sb": "8 Mg (4 at 3.16 and 4 at 3.17 Å) and 4 In (2 at 3.26 and 2 at 3.30 Å) [cuboctahedron]"}, "lowest_mixture_of_other_formulas": [{"formula": "MgIn", "space_group": "P4/mmm", "share_of_atoms": 0.5, "formation_energy_eV_per_atom": -0.136, "structure_is_from": "the Materials Project"}, {"formula": "Mg3In4", "space_group": "Cmmm", "share_of_atoms": 0.292, "formation_energy_eV_per_atom": -0.123, "structure_is_by_analogy": true}, {"formula": "Mg3Sb2", "space_group": "Ia-3", "share_of_atoms": 0.208, "formation_energy_eV_per_atom": -0.517, "structure_is_from": "the Materials Project"}], "energy_above_that_mixture_meV_per_atom": 77}, "notes_on_the_results": {"notes": ["The Mg₃Sb₂ in the mixture lies 21 meV per atom below its usual form, which is in space group P-3m1 (COD 1539534).", "No moments survive from a start with parallel spins."]}, "run_times": {"relaxation_and_ground_state": ["The learned potential PET-MAD, first guess at the structure, which DFT may not use (12 atoms): 12 s on 4 vCPUs (Intel Xeon).", "r²SCAN single point, 2 runs (12 atoms): 9 s (120 k-points, light settings) and 12 s (36 k-points, spin-polarised) on 4 vCPUs (AMD EPYC).", "r²SCAN single point, 2 runs (12 atoms): 9 s (120 k-points, spin-polarised, light settings) and 11 s (324 k-points) on 16 vCPUs (Intel Xeon).", "r²SCAN relaxation, 2 runs (12 atoms): 16 s (144 k-points, 7 steps) and 22 s (324 k-points, 6 steps) on 16 vCPUs (Intel Xeon).", "r²SCAN single point with band energies (12 atoms, 180 k-points, bands at 256 k-points): 12 s on 16 vCPUs (Intel Xeon).", "r²SCAN single point with density of states (12 atoms, 72 k-points, 576-point k-mesh for the density of states): 14 s on 16 vCPUs (Intel Xeon).", "r²SCAN+SOC single point with density of states (12 atoms, 72 k-points, 576-point k-mesh for the density of states): 46 s on 16 vCPUs (Intel Xeon).", "Together these used 37 vCPU-minutes."]}}